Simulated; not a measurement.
{"formula": "Co3Nb(PO4)4", "space_group": "Pm", "property": "electric field gradients and quadrupole couplings", "method": {"name": "r²SCAN+U (U = 2.3 eV on Co)", "program": "dft", "known_error": "In our tests on 74 crystals, none a known magnet or with a U, 83 quadrupole couplings lay typically 10% from the measured ones, but small ones can be far off, and in four salts with nearly degenerate d orbitals Fe's Mössbauer splittings were mostly 1.6 to 3 times too large."}, "notes": ["The gradients are for atoms at rest. Vzz is the tensor's principal value of largest size. A coupling is the size of eQVzz/h, for the isotope's tabulated quadrupole moment Q (Stone, IAEA, INDC(NDS)-0833, 2021). A site's number counts its element's sites in the structure's order.", "The remaining notes are on the crystal's structure and ground state.", "In our tests on oxides, the gap in r²SCAN with a U missed measured ones by 0.5 eV on average, and was about as often too wide as too narrow.", "r²SCAN+U can choose the wrong magnetic order, or give one to a crystal that really has none."], "caution": "Some of these results are doubtful; see the notes after them.", "structure": {"cell": {"a": 4.913, "b": 5.899, "c": 9.845, "beta": 90.84}, "sites": [["Co", "1a", 0, 0, 0], ["Co", "1a", 0.3856, 0, 0.4825], ["Co", "1b", 0.5191, 0.5, 0.0327], ["Nb", "1b", 0.9048, 0.5, 0.546], ["P", "1a", 0.566, 0, 0.1675], ["P", "1a", 0.8789, 0, 0.6797], ["P", "1b", 0.0536, 0.5, 0.8686], ["P", "1b", 0.319, 0.5, 0.355], ["O", "1a", 0.1777, 0, 0.6517], ["O", "1a", 0.257, 0, 0.1382], ["O", "1a", 0.6046, 0, 0.3209], ["O", "1a", 0.7989, 0, 0.8259], ["O", "1b", 0.1141, 0.5, 0.7065], ["O", "1b", 0.2914, 0.5, 0.2066], ["O", "1b", 0.6156, 0.5, 0.4074], ["O", "1b", 0.7493, 0.5, 0.8704], ["O", "2c", 0.1662, 0.3026, 0.4314], ["O", "2c", 0.1969, 0.2921, 0.9287], ["O", "2c", 0.7112, 0.2025, 0.0985], ["O", "2c", 0.7366, 0.207, 0.6016]], "relaxed_in": "r²SCAN+U (U = 2.3 eV on Co)", "starting_structure": "a calculated one from the Alexandria database"}, "values": {"sites": {"Co1": {"Vzz_1e21_V_per_m2": 13.7, "asymmetry": 0.59, "isotope": "59Co", "quadrupole_coupling_size_MHz": 139, "highest_NQR_line_MHz": 28.8}, "Co2": {"Vzz_1e21_V_per_m2": 9.86, "asymmetry": 0.43, "isotope": "59Co", "quadrupole_coupling_size_MHz": 100, "highest_NQR_line_MHz": 21.0}, "Co3": {"Vzz_1e21_V_per_m2": 9.88, "asymmetry": 0.31, "isotope": "59Co", "quadrupole_coupling_size_MHz": 100, "highest_NQR_line_MHz": 21.3}, "Nb": {"Vzz_1e21_V_per_m2": 15.2, "asymmetry": 0.53, "Vzz_axis": "at 87° to its shortest bond (to O)", "isotope": "93Nb", "quadrupole_coupling_size_MHz": 117, "highest_NQR_line_MHz": 19.1}, "P1": {"Vzz_1e21_V_per_m2": -1.74, "asymmetry": 0.25}, "P2": {"Vzz_1e21_V_per_m2": -5.04, "asymmetry": 0.53}, "P3": {"Vzz_1e21_V_per_m2": 5.95, "asymmetry": 0.3}, "P4": {"Vzz_1e21_V_per_m2": -5.55, "asymmetry": 0.21}, "O1": {"Vzz_1e21_V_per_m2": 9.5, "asymmetry": 0.23, "isotope": "17O", "quadrupole_coupling_size_MHz": 5.88, "highest_NQR_line_MHz": 1.75}, "O2": {"Vzz_1e21_V_per_m2": 9.37, "asymmetry": 0.29, "isotope": "17O", "quadrupole_coupling_size_MHz": 5.8, "highest_NQR_line_MHz": 1.71}, "O3": {"Vzz_1e21_V_per_m2": 9.71, "asymmetry": 0.17, "isotope": "17O", "quadrupole_coupling_size_MHz": 6.01, "highest_NQR_line_MHz": 1.79}, "O4": {"Vzz_1e21_V_per_m2": 9.86, "asymmetry": 0.15, "isotope": "17O", "quadrupole_coupling_size_MHz": 6.1, "highest_NQR_line_MHz": 1.82}, "O5": {"Vzz_1e21_V_per_m2": 6.81, "asymmetry": 0.17, "isotope": "17O", "quadrupole_coupling_size_MHz": 4.22, "highest_NQR_line_MHz": 1.26}, "O6": {"Vzz_1e21_V_per_m2": 8.5, "asymmetry": 0.0, "isotope": "17O", "quadrupole_coupling_size_MHz": 5.26, "highest_NQR_line_MHz": 1.58}, "O7": {"Vzz_1e21_V_per_m2": 8.77, "asymmetry": 0.21, "isotope": "17O", "quadrupole_coupling_size_MHz": 5.43, "highest_NQR_line_MHz": 1.62}, "O8": {"Vzz_1e21_V_per_m2": 8.63, "asymmetry": 0.53, "isotope": "17O", "quadrupole_coupling_size_MHz": 5.34, "highest_NQR_line_MHz": 1.53}, "O9": {"Vzz_1e21_V_per_m2": -6.87, "asymmetry": 0.86, "isotope": "17O", "quadrupole_coupling_size_MHz": 4.25, "highest_NQR_line_MHz": 1.15}, "O10": {"Vzz_1e21_V_per_m2": 8.31, "asymmetry": 0.65, "isotope": "17O", "quadrupole_coupling_size_MHz": 5.14, "highest_NQR_line_MHz": 1.44}, "O11": {"Vzz_1e21_V_per_m2": 7.39, "asymmetry": 0.92, "isotope": "17O", "quadrupole_coupling_size_MHz": 4.57, "highest_NQR_line_MHz": 1.22}, "O12": {"Vzz_1e21_V_per_m2": 8.34, "asymmetry": 0.54, "isotope": "17O", "quadrupole_coupling_size_MHz": 5.16, "highest_NQR_line_MHz": 1.47}}}, "ground_state": {"method": "r²SCAN+U", "program": "dft", "energy_above_hull_meV_per_atom": 75, "magnetic_order": "antiferromagnetic", "kind_of_order_is_decided_in_this_method": false}, "notes_on_the_results": {"notes": ["By Löwdin's projections, Nb's d orbitals hold 2.91 electrons, and dxy + dx²−y² − (dxz + dyz)/2 − dz² is +0.07, with z along the axis of Vzz. These counts move charge from anions to cations, so they compare only between sites with like neighbours, and to about 0.03 electron. A positive imbalance makes Vzz more positive, but uneven p orbitals, which aren't counted, often outweigh it.", "The gradients are those of the magnetic state, whose order, uneven filling of the orbitals or slight distortion can give a site a gradient or an asymmetry that the structure's symmetry forbids. Where it makes a site's atoms differ, the largest is given. Vzz runs from −7.32 to +7.39 at O11. An NQR line leaves out the hyperfine field of that order, which would split it.", "Where the asymmetry is near 1, Vzz's sign and axis say little.", "The remaining notes are on the crystal's structure and ground state.", "The electrons with a U may settle in several states, and this is the lowest that a search found in this cell."]}, "run_times": {"this_property": ["r²SCAN+U single point with electric field gradients (48 atoms, 64 k-points, spin-polarised): 3.1 min on 16 vCPUs (AMD EPYC).", "r²SCAN+U single point (48 atoms, 64 k-points, spin-polarised): 5.2 min on 16 vCPUs (AMD EPYC).", "Together these used 2.2 vCPU-hours."]}}